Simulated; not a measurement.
{"formula": "NaSr2NpO6", "space_group": "P2_1/c", "property": "effective masses", "method": {"name": "r²SCAN without spin–orbit coupling or phonons, as the bare bands' conductivity masses, averaged over each edge's carriers at 300 K", "program": "The DFT code and BoltzTraP2 26.3.1"}, "notes": ["A carrier's mass is the harmonic mean over directions.", "The distance to the next band is the least at one k-point, among the states within 0.1 eV of the edge.", "Values are capped at 50 mₑ. A heavier mass is only rough, and the interpolation's noise can make it far too light.", "In reality an actinide's 5f bands are much changed by spin–orbit coupling and by correlation, which are left out, so the figures for any edge that is made of them are only a rough guide.", "Coordinates of k are in the reciprocal axes of the conventional cell.", "The remaining notes are on the crystal's structure and ground state.", "Where empty 5f levels set the gap, that in r²SCAN can be far narrower than a hybrid functional's, and we haven't tested it against measurement.", "With spin–orbit coupling a gap in r²SCAN is usually too narrow, so it needn't be nearer the real one than the gap without."], "caution": "Some of these results are doubtful; see the notes after them.", "values": {"electron_mass_mₑ": "over 50", "electron_masses_by_direction_mₑ": {"at 13° from c": "over 50", "along b": "over 50", "at 13° from the normal to the bc plane": "over 50"}, "electron_density_of_states_mass_mₑ": 46, "effective_density_of_conduction_states_at_300_K_per_cm3": 7.9e+21, "conduction_bottom_at": "zone-boundary point k = (0.5, 0, 0)", "distance_to_the_next_conduction_band_eV": 0.0, "hole_mass_mₑ": 5.7, "hole_masses_by_direction_mₑ": {"at 6° from c": 3.1, "along b": 6.9, "at 6° from the normal to the bc plane": 18}, "hole_density_of_states_mass_mₑ": 9.9, "effective_density_of_valence_states_at_300_K_per_cm3": 7.8e+20, "valence_top_at": "zone-boundary point k = (0.5, 0, 0)", "distance_to_the_next_valence_band_eV": 0.0}, "structure": {"cell": {"a": 5.881, "b": 6.076, "c": 10.112, "beta": 124.62}, "sites": [["Na", "2a", 0, 0, 0], ["Sr", "4e", 0.2301, 0.0536, 0.7455], ["Np", "2d", 0.5, 0, 0.5], ["O", "4e", 0.1769, 0.1815, 0.4544], ["O", "4e", 0.2596, 0.7289, 0.4368], ["O", "4e", 0.3766, 0.0447, 0.2719]], "relaxed_in": "r²SCAN", "starting_structure": "a calculated one from the Alexandria database"}, "ground_state": {"method": "r²SCAN", "program": "dft", "energy_above_hull_meV_per_atom": 0, "magnetic_order": "none"}, "notes_on_the_results": {"notes": ["Electrons, whose edge lies at the zone-boundary point k = (0.5, 0, 0): 280 mₑ at 13° from c, 790 along b and 1200 at 13° from the normal to the bc plane, with a harmonic mean of 530. Their density-of-states mass, with all bands and valleys, is 46.4 mₑ. At the edge's own wavevector, the next band lies 0.02 eV higher. Among the states within 0.1 eV of the edge, that vertical distance falls to zero.", "The gap of these bands, 1.41 eV, is well under HSE06's with spin–orbit coupling, 2.87, so their edges may be other states than the real ones, or have other shapes."], "on_the_method": {"known_error": "We have no test on bands as narrow as its electrons' and holes', whose masses depend strongly on the functional, and whose real carriers often hop as small polarons."}}, "run_times": {"this_property": ["r²SCAN single point with band energies, 5 runs (20 atoms, 36 k-points): from 15 s (bands at 63 k-points) to 57 s (bands at 320 k-points) on 16 vCPUs, summing to 3.1 min.", "BoltzTraP2, band interpolation and Boltzmann transport (20 atoms, 10 bands, 581 irreducible k-points): 9 s on 4 vCPUs (AMD EPYC).", "Together these used 50 vCPU-minutes."]}}